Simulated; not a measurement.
{"formula": "CaTa4O11", "space_group": "P6_322", "property": "an insulator's quasiparticle gap, as photoemission measures it", "method": {"name": "G₀W₀, starting from the crystal as relaxed in r²SCAN", "program": "dft", "settings": {"start": "PBE"}, "as_run": ["G₀W₀ from PBE, by the DFT code, on the structure that r²SCAN relaxed in the DFT code, with the screening's full dependence on frequency and without spin–orbit coupling or phonons."], "by_quantity": ["band gap, least direct gap: G₀W₀ from PBE"], "in_general": "One step of many-body perturbation theory corrects a starting functional's band edges for screened exchange and correlation. Excitons, phonons and spin–orbit coupling, which usually lower absorption edges, are left out. Started from r²SCAN it averaged 0.1 eV above 24 simple solids' measured gaps, and started from HSE06 0.3, scattering by 0.2. From r²SCAN, shallow filled d levels left gaps too narrow, by 1.4 eV in CuCl and 0.5 in ZnO, probably partly because our basis is incomplete. The DFT code calculates the quasiparticle levels. Our own scripts extrapolate them in plane waves and k-points, interpolate the corrections onto the crystal's denser bands, and for heavy atoms may estimate spin–orbit coupling from its effect in r²SCAN.", "caveats": ["One step of GW depends on its start. From PBE it usually leaves gaps too narrow, most with shallow filled d levels, or where it more than doubles PBE's gap."]}, "notes": ["G₀W₀ from PBE, by the DFT code, on the structure that r²SCAN relaxed in the DFT code, with the screening's full dependence on frequency and without spin–orbit coupling or phonons."], "structure": {"cell": {"a": 6.222, "c": 12.287}, "sites": [["Ca", "2c", "1/3", "2/3", 0.25], ["Ta", "2d", "1/3", "2/3", 0.75], ["Ta", "6g", 0.6414, 0, 0], ["O", "4f", "1/3", "2/3", 0.034], ["O", "6g", 0.2457, 0, 0], ["O", "12i", 0.0545, 0.4343, 0.6557]], "relaxed_in": "r²SCAN", "starting_structure": "a measured one from the Crystallography Open Database"}, "values": {"band_gap_by_G₀W₀_from_PBE_in_eV": 5.26, "least_direct_gap_by_G₀W₀_from_PBE_in_eV": 5.36, "excess_of_the_least_direct_gap_over_the_band_gap_by_G₀W₀_from_PBE_in_eV": 0.1}, "notes_on_the_results": {"notes": ["Band gap by G₀W₀: 5.26 eV, indirect, from A to a point near k = (0.32, 0.32, 0.2). The least direct gap is 5.36 eV, at a point near k = (0, 0, 0.25). Here k is in the reciprocal axes of the conventional cell.", "In PBE, G₀W₀'s two edge states lie 3.67 eV apart. With bare exact exchange in place of PBE's exchange and correlation they would lie 14.0 eV apart, so screening takes back 8.7 eV. The quasiparticles' weights Z are 0.76 at the top and 0.79 at the bottom.", "Convergence: 18 k-points, with the screening and the empty bands cut off at 100 eV, give an unconverged 4.89 eV. Extrapolating the mesh, from 4 and 18 points, changes that by −0.01 eV. Extrapolating the basis, by runs with harder PAW files and cutoffs of up to 260 eV on a coarser mesh, and by a remainder that is fitted to higher cutoffs in small cells, changes it by +0.38 eV. The numerical error is about ±0.08 eV, mostly from the basis.", "Spin–orbit coupling narrows r²SCAN's gap by 0.21 eV."], "on_the_method": {"caveats": ["The numerical error is about ±0.08 eV, mostly from the basis."], "uncertainty_of_the_calculation": {"band gap": "0.08 eV"}}}, "run_times": {"this_calculation": ["G₀W₀@PBE quasiparticle energies with their ground state, 2 runs (32 atoms, 4 k-points): 4.9 min (1,063 bands, 100 eV screening cutoff) and 13 min (1,190 bands, 105 eV screening cutoff) on 4 vCPUs (AMD EPYC).", "G₀W₀@PBE quasiparticle energies with their ground state, 2 runs (32 atoms): 6.8 min (4 k-points, 2,166 bands, 165 eV screening cutoff) and 13 min (18 k-points, 1,063 bands, 100 eV screening cutoff) on 16 vCPUs (AMD EPYC).", "G₀W₀@PBE quasiparticle energies with their ground state (32 atoms, 4 k-points, 4,105 bands, 260 eV screening cutoff): 21 min on 60 vCPUs (AMD EPYC).", "r²SCAN single point with band energies, 2 runs (32 atoms, 32 k-points): 24 s (bands at 4 k-points) and 33 s (bands at 2 k-points) on 4 vCPUs.", "r²SCAN+SOC single point with band energies (32 atoms, 32 k-points, with a search for the band edges over many further k-points): 40 s on 16 vCPUs (AMD EPYC).", "Together these used 27 vCPU-hours."]}}